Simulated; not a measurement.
{"material": "amorphous Hf₂La₂O₇ on GaN", "family": "amorphous insulators on GaN and silicon carbide", "design": {"channel": "GaN", "host": "Hf", "guest": "La", "share": 0.5, "nitrogen": 0}, "what": "one cell of amorphous Hf₂La₂O₇", "formula": "Hf18La18O63", "method": "Quenched from the melt with the learned potential PET-MAD, which also gave the vibrations, and relaxed with its cell in r²SCAN (our DFT code). The gap with vibrations is from one snapshot, so its difference from the gap at rest is noisy. A gap is at Γ. It passes over one filled level for every 20 anions, and up to as many empty ones that are spread over fewer than ten atoms. The optical permittivity is from r²SCAN in VASP.", "check_against_measurements": {"summary": "Barriers for holes were compared with 18 photoemission values from three groups, mostly of simple oxides on GaN. A change of insulator within one group's values was 0.63 eV off, against 1.03 eV for predicting no change, but among the metal oxides alone it was hardly better than predicting no change. Barriers for electrons failed the same check (1.6 eV off, no better than no change), and oxynitrides, the interface's own dipole and the other properties are unchecked.", "properties": {"barrier for holes": {"bar": "missed, with an error in a change of 0.63 eV, where 0.5 was allowed and predicting no change gives 1.03", "least_change_taken_as_resolved": "0.65 eV"}}, "failed": {"barrier for electrons": "an error in a change of 1.63 eV, against a bar of 0.50 and 1.60 for predicting no change"}}, "known_limit": "Against 12 measured cases on GaN and SiC, ten of this method's conduction edges were within about 0.8 eV, as often high as low. MgO's was about 3 eV too low, and that of an oxide of Al and Ti 1.5 eV too high. So a change in the barrier for electrons between insulators was no better than predicting none.", "caveats": ["By our own rule, a cell is partly crystallised if its cations' strongest Bragg peak is over half a perfect crystal's. Glassy ones have 0.15 to 0.4 of it, and some lie between.", "The hybrid's gaps of these glasses can miss those of real films by about 2 eV either way. Silica's is 9.9 eV against a measured 8.9 (Afanas'ev and Stesmans, 2000), and MgO's barriers on GaN are 2.3 eV for holes and 0.1 for electrons, against a measured 1.2 and 2.8 (Supardan and colleagues, 2019)."], "quench_ps": 13.8, "partly_crystallised": false, "density_g_cm3": 7.095, "optical_permittivity_zz": 3.965, "gap_ev": {"r2scan": 4.035, "hse06": 5.081, "dielectric_dependent_pbe0": 5.845, "dielectric_dependent_pbe0_with_vibrations": 5.703}, "cations": {"Hf": {"anions_around": 5.778, "median_bond_angstrom": 2.081}, "La": {"anions_around": 6.444, "median_bond_angstrom": 2.474}}, "largest_force_left_ev_angstrom": 0.016, "structure_from_learned_potential": {"lattice_angstrom": [[11.629, 0.0, 0.0], [0.0, 11.629, 0.0], [0.0, 0.0, 11.629]], "sites_fractional": [["Hf", 0.0598, 0.0239, 0.0845], ["Hf", 0.2353, 0.0567, 0.2765], ["Hf", 0.575, 0.4581, 0.9104], ["La", 0.0021, 0.5964, 0.6926], ["La", 0.873, 0.575, 0.3795], ["O", 0.0641, 0.1494, 0.7399], ["O", 0.3019, 0.4307, 0.3118], ["Hf", 0.3799, 0.2814, 0.3569], ["O", 0.8444, 0.3624, 0.3757], ["O", 0.6655, 0.3634, 0.5307], ["O", 0.0896, 0.3911, 0.6565], ["O", 0.7068, 0.1862, 0.3316], ["O", 0.281, 0.6449, 0.3742], ["Hf", 0.0145, 0.3113, 0.7996], ["O", 0.2734, 0.9787, 0.798], ["O", 0.4087, 0.4229, 0.7747], ["O", 0.4009, 0.839, 0.0514], ["O", 0.3733, 0.1459, 0.9378], ["La", 0.2634, 0.4369, 0.9916], ["O", 0.4619, 0.4062, 0.0304], ["La", 0.7183, 0.7083, 0.9016], ["O", 0.8665, 0.4824, 0.5683], ["Hf", 0.3975, 0.6086, 0.748], ["O", 0.6478, 0.8785, 0.8227], ["La", 0.0411, 0.304, 0.3235], ["O", 0.5236, 0.3205, 0.2546], ["La", 0.9965, 0.955, 0.7981], ["La", 0.8398, 0.8484, 0.4895], ["O", 0.1225, 0.7602, 0.7852], ["O", 0.2866, 0.5935, 0.882], ["O", 0.3631, 0.9375, 0.3142], ["O", 0.1016, 0.703, 0.1821], ["O", 0.3035, 0.5928, 0.1194], ["O", 0.6024, 0.2937, 0.8413], ["O", 0.6116, 0.9682, 0.3144], ["La", 0.47, 0.9507, 0.8875], ["La", 0.2283, 0.7542, 0.0036], ["O", 0.7072, 0.2111, 0.0522], ["O", 0.5628, 0.0058, 0.0837], ["O", 0.3616, 0.1681, 0.2221], ["La", 0.5118, 0.2501, 0.6646], ["O", 0.3519, 0.3653, 0.5287], ["O", 0.8162, 0.6469, 0.7474], ["O", 0.5702, 0.5855, 0.7899], ["Hf", 0.4774, 0.8954, 0.1959], ["Hf", 0.9528, 0.7837, 0.141], ["La", 0.1343, 0.1138, 0.5543], ["O", 0.8537, 0.304, 0.7306], ["Hf", 0.1863, 0.5548, 0.2449], ["O", 0.1969, 0.9494, 0.1439], ["O", 0.8644, 0.6736, 0.0511], ["Hf", 0.3701, 0.5326, 0.4721], ["O", 0.1935, 0.3166, 0.8457], ["O", 0.7918, 0.0871, 0.837], ["O", 0.9874, 0.7126, 0.5205], ["O", 0.6426, 0.9368, 0.5451], ["O", 0.2225, 0.204, 0.391], ["La", 0.6821, 0.562, 0.6159], ["La", 0.7376, 0.0611, 0.1725], ["La", 0.1485, 0.7965, 0.4261], ["O", 0.1084, 0.4402, 0.1318], ["O", 0.7455, 0.4368, 0.9322], ["O", 0.0572, 0.5045, 0.3529], ["O", 0.9294, 0.2813, 0.9522], ["O", 0.2722, 0.5535, 0.6313], ["Hf", 0.2428, 0.8438, 0.6995], ["La", 0.5059, 0.8029, 0.4663], ["Hf", 0.7659, 0.2495, 0.8934], ["O", 0.5944, 0.599, 0.0162], ["O", 0.7079, 0.5014, 0.2565], ["O", 0.0158, 0.4799, 0.8677], ["O", 0.3104, 0.821, 0.5436], ["O", 0.852, 0.9195, 0.6728], ["O", 0.1046, 0.0889, 0.9393], ["O", 0.1074, 0.9289, 0.6244], ["O", 0.9747, 0.2165, 0.4938], ["O", 0.4743, 0.6321, 0.5792], ["O", 0.5196, 0.491, 0.3996], ["Hf", 0.8363, 0.3049, 0.553], ["Hf", 0.2368, 0.1428, 0.8393], ["Hf", 0.7022, 0.0042, 0.7122], ["La", 0.919, 0.4716, 0.0315], ["O", 0.7143, 0.7008, 0.4822], ["O", 0.3876, 0.7787, 0.7818], ["O", 0.8985, 0.7719, 0.3025], ["O", 0.5405, 0.0705, 0.734], ["O", 0.2967, 0.204, 0.6803], ["O", 0.0377, 0.8605, 0.9985], ["Hf", 0.661, 0.3694, 0.351], ["Hf", 0.6261, 0.0865, 0.4451], ["O", 0.7252, 0.147, 0.5816], ["Hf", 0.2586, 0.3796, 0.6816], ["O", 0.0903, 0.1467, 0.2006], ["La", 0.4993, 0.2126, 0.0789], ["La", 0.5105, 0.5591, 0.1902], ["O", 0.5212, 0.7491, 0.2686], ["O", 0.127, 0.9856, 0.3908], ["O", 0.4847, 0.1764, 0.4634], ["O", 0.9058, 0.9603, 0.1451]]}, "structure_after_r2scan": {"lattice_angstrom": [[11.277, -0.146, -0.102], [-0.146, 11.858, 0.102], [-0.102, 0.102, 11.767]], "sites_fractional": [["Hf", 0.0413, 0.0287, 0.088], ["Hf", 0.2098, 0.0605, 0.2888], ["Hf", 0.5703, 0.4568, 0.9012], ["La", 0.0181, 0.5889, 0.6918], ["La", 0.879, 0.5874, 0.3799], ["O", 0.0625, 0.1523, 0.7547], ["O", 0.2988, 0.4267, 0.3173], ["Hf", 0.3748, 0.2771, 0.3594], ["O", 0.8458, 0.3676, 0.3826], ["O", 0.6636, 0.3662, 0.531], ["O", 0.0922, 0.3901, 0.6629], ["O", 0.7063, 0.1863, 0.3331], ["O", 0.295, 0.6416, 0.3613], ["Hf", 0.019, 0.313, 0.808], ["O", 0.2636, 0.9847, 0.7813], ["O", 0.4233, 0.4301, 0.7652], ["O", 0.3736, 0.8466, 0.0503], ["O", 0.3854, 0.1375, 0.934], ["La", 0.2534, 0.4341, 0.9901], ["O", 0.4618, 0.4018, 0.024], ["La", 0.7274, 0.7123, 0.8954], ["O", 0.8727, 0.4867, 0.5678], ["Hf", 0.4001, 0.6184, 0.7378], ["O", 0.6437, 0.8823, 0.8325], ["La", 0.0373, 0.312, 0.3275], ["O", 0.5191, 0.3236, 0.2594], ["La", 0.9928, 0.9627, 0.8123], ["La", 0.8881, 0.8534, 0.517], ["O", 0.1205, 0.7527, 0.783], ["O", 0.2898, 0.5825, 0.8689], ["O", 0.3336, 0.932, 0.3032], ["O", 0.1096, 0.6914, 0.1669], ["O", 0.3098, 0.5831, 0.1108], ["O", 0.6008, 0.2941, 0.8373], ["O", 0.5925, 0.9714, 0.3201], ["La", 0.4631, 0.9501, 0.8871], ["La", 0.2217, 0.7375, 0.9782], ["O", 0.7019, 0.1996, 0.0501], ["O", 0.5486, 0.0052, 0.089], ["O", 0.3476, 0.1661, 0.2276], ["La", 0.518, 0.2445, 0.6609], ["O", 0.3615, 0.3661, 0.5268], ["O", 0.8279, 0.6382, 0.7514], ["O", 0.5748, 0.5957, 0.7875], ["Hf", 0.4573, 0.8963, 0.1935], ["Hf", 0.9653, 0.7877, 0.1393], ["La", 0.131, 0.1185, 0.5666], ["O", 0.8544, 0.3117, 0.735], ["Hf", 0.1922, 0.5511, 0.2382], ["O", 0.1314, 0.9327, 0.1898], ["O", 0.8694, 0.6755, 0.0562], ["Hf", 0.3772, 0.5317, 0.4663], ["O", 0.2068, 0.313, 0.844], ["O", 0.7941, 0.092, 0.8302], ["O", 0.0129, 0.709, 0.5228], ["O", 0.6564, 0.9412, 0.5426], ["O", 0.2107, 0.204, 0.3959], ["La", 0.6892, 0.5626, 0.6181], ["La", 0.7275, 0.0553, 0.1789], ["La", 0.1661, 0.7977, 0.388], ["O", 0.1059, 0.4318, 0.137], ["O", 0.7447, 0.4283, 0.9343], ["O", 0.0579, 0.5108, 0.3467], ["O", 0.9323, 0.2789, 0.9565], ["O", 0.2758, 0.55, 0.622], ["Hf", 0.228, 0.8477, 0.6872], ["La", 0.5422, 0.7956, 0.4531], ["Hf", 0.7638, 0.2467, 0.8959], ["O", 0.6006, 0.5951, 0.0068], ["O", 0.7171, 0.5005, 0.2499], ["O", 0.036, 0.4757, 0.8808], ["O", 0.2986, 0.82, 0.5396], ["O", 0.8422, 0.9011, 0.6966], ["O", 0.1247, 0.088, 0.9561], ["O", 0.0774, 0.9336, 0.635], ["O", 0.973, 0.2212, 0.5014], ["O", 0.4824, 0.6362, 0.5731], ["O", 0.533, 0.5043, 0.3947], ["Hf", 0.8378, 0.3106, 0.5595], ["Hf", 0.242, 0.1422, 0.8393], ["Hf", 0.6987, 0.0016, 0.7135], ["La", 0.9155, 0.4746, 0.0341], ["O", 0.7317, 0.7085, 0.4867], ["O", 0.3735, 0.7805, 0.7801], ["O", 0.9301, 0.7803, 0.306], ["O", 0.5345, 0.0625, 0.7292], ["O", 0.2999, 0.2084, 0.6787], ["O", 0.0421, 0.8649, 0.9932], ["Hf", 0.6627, 0.3762, 0.3519], ["Hf", 0.6255, 0.0885, 0.4465], ["O", 0.7202, 0.1537, 0.5867], ["Hf", 0.2688, 0.3811, 0.6801], ["O", 0.0684, 0.1465, 0.2058], ["La", 0.4926, 0.2131, 0.0843], ["La", 0.5187, 0.5631, 0.1796], ["O", 0.5232, 0.7549, 0.2534], ["O", 0.1197, 0.9886, 0.4153], ["O", 0.4797, 0.172, 0.4627], ["O", 0.8826, 0.9524, 0.1197]]}, "run_times": ["r²SCAN and HSE06 on the channel's crystal in our DFT code (4 atoms): 11 s on 16 vCPUs (Intel Xeon).", "melt, quench and vibrations of the glass with PET-MAD, 6 runs (99 atoms): 818 to 2,254 s each on 4 vCPUs (AMD EPYC, Intel Xeon).", "r²SCAN relaxation of the glass in our DFT code, 6 runs (99 atoms): 129 to 934 s each on 16 vCPUs (AMD EPYC, Intel Xeon).", "levels of the glass in our DFT code, once with HSE06 and twice with dielectric-dependent PBE0, 6 runs (99 atoms): 466 to 1,230 s each on 16 vCPUs (AMD EPYC, Intel Xeon).", "melt and quench of the insulator on the channel with PET-MAD, 10 runs (276 atoms): 660 to 1,220 s each on 16 vCPUs (AMD EPYC, Intel Xeon).", "r²SCAN relaxation of the stack in our DFT code, 10 runs (366 atoms): 418 to 2,090 s each on 16 vCPUs (AMD EPYC, Intel Xeon)."]}